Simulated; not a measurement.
{"formula": "CaSn2O3", "space_group": "Pnma", "property": "core-level shift in X-ray photoemission", "of": {"line": "O 1s", "reference": "IrO₂, in space group 136"}, "method": {"name": "r²SCAN without spin–orbit coupling, with a core electron taken out of one atom in a supercell of 96 atoms, and the valence electrons relaxed (ΔSCF). Our own script subtracts the reference crystal's result", "program": "VASP 6.6.1, with our DFT code and pydefect 0.10.1 for a charged supercell's images", "known_error": "In our tests on 16 lines of oxides with a gap, 11 shifts were 0.4 to 1.5 eV above the measured ones, by 1.1 on average, and the others, which were Ti's and those of the narrow-gap Bi₂O₂Se, were up to 0.8 below them."}, "notes": ["The hole leaves the supercell charged. The screening part includes a correction of +0.30 eV for its periodic images, with the electrons' permittivity of 5.4 to 5.8 that our DFT code gives in r²SCAN.", "Counted from the valence band's top, as the known error's measurements of such crystals are too, a shift tells as much of that top as of the atom's charge. Counted from the Fermi level, as most spectra are, the line would lie higher by up to that top's real distance from the conduction band. The top is r²SCAN's, whose error differs between kinds of state, so a small shift between two crystals with unlike tops may be the functional's.", "The sites of O are numbered as the structure lists them, and a value without a site is the mean over its atoms.", "A positive shift is a higher binding energy than the reference's. The initial-state part is from the level's depth in the ground state, and the screening part is positive where the hole is screened less well than in the reference. Satellites, vibrations and surfaces are left out.", "The level's depth is from the crystal's own cell, and the screening part from two runs of the supercell with the same settings, with the hole and without. There the hole's atom is a species of its own, and the others may have softer PAW files.", "The reference was calculated at its measured structure.", "The remaining notes are on the crystal's structure and ground state.", "The gap in r²SCAN+rVV10 is typically 20 to 30% too narrow, by our tests."], "values": {"binding_energy_from_the_valence_band_top_eV": 528.91, "binding_energy_shift_eV": -1.09, "initial_state_part_eV": -2.29, "screening_part_eV": 1.2, "binding_energy_from_the_valence_band_top_by_site_eV": {"O1": 528.68, "O2": 529.02}, "binding_energy_shift_by_site_eV": {"O1": -1.32, "O2": -0.98}, "initial_state_part_by_site_eV": {"O1": -2.42, "O2": -2.23}, "screening_part_by_site_eV": {"O1": 1.1, "O2": 1.24}, "counted_from": "the valence band's top", "reference_counted_from": "the Fermi level"}, "structure": {"cell": {"a": 5.722, "b": 13.943, "c": 5.387}, "sites": [["Ca", "4c", 0.2269, 0.25, 0.0368], ["Sn", "8d", 0.2339, 0.6029, 0.0032], ["O", "4c", 0.3175, 0.25, 0.6193], ["O", "8d", 0.0074, 0.6429, 0.7196]], "relaxed_in": "r²SCAN+rVV10", "starting_structure": "a calculated one from the Open Quantum Materials Database"}, "ground_state": {"method": "r²SCAN+rVV10", "program": "our DFT code", "energy_above_hull_meV_per_atom": 114, "magnetic_order": "none"}, "run_times": {"this_property": ["Our DFT code, r²SCAN DFPT permittivity and Born charges with their ground state (24 atoms, 48 k-points, further k-points of its own for the field's response): 38 s on 16 vCPUs (AMD EPYC).", "pydefect, image-charge correction: 2 s on 4 vCPUs (AMD EPYC).", "Its runs, timed or not, include those on its reference."]}}